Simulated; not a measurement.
{"formula": "Al", "space_group": "P6_3/mmc", "property": "shifts of the vibrations at Γ with pressure", "method": {"name": "harmonic modes at Γ, from force constants by perturbation theory in r²SCAN, in cells with 2% less and more volume, with the shape and atoms relaxed", "program": "The DFT code, with our own scripts for the modes and their slopes", "known_error": "In our only test on a metal, Sb, the slope was nearly twice the measured one, while in 14 insulators without moments, half of 62 measured slopes, all under 10 cm⁻¹ per GPa, were met within 0.4."}, "notes": ["A Grüneisen parameter is −d ln ν/d ln V, and a slope is that times the frequency over the bulk modulus, both at zero pressure and 0 K.", "In our tests, two codes' Grüneisen parameters differed by up to 0.15 for lines above 170 cm⁻¹, and mostly by up to 0.4 for those from 90 to 150, and none under 90 was compared. For a line near 90 cm⁻¹ that pressure softens fast, they were −5.9 and −4.4.", "In our tests on 20 non-magnetic metals in r²SCAN, 1.5 times the k-points along each axis changed the highest line's Grüneisen parameter by 3% or less in 18, and by 10 and 14% in the other two.", "The k-points can move a metal's low modes far: in our tests a denser mesh raised one by half in one metal, and made a large imaginary one real in another."], "caution": "The crystal's structure or ground state is in some doubt; see the notes after the results.", "structure": {"cell": {"a": 2.818, "c": 4.658}, "sites": [["Al", "2c", "1/3", "2/3", 0.25]], "relaxed_in": "r²SCAN", "starting_structure": "a calculated one from the Materials Cloud three-dimensional crystals database, as copied in the data set Massive Atomic Diversity"}, "values": {"highest_mode_slope_cm-1_per_GPa": 7.2, "highest_mode_gruneisen_parameter": 1.85, "least_gruneisen_parameter_of_modes_from_50_cm-1": 1.8, "modes": [{"frequency_cm-1": 161, "symmetry": "E2g", "allowed_in": "Raman", "gruneisen_parameter": 1.8, "slope_cm-1_per_GPa": 3.3}, {"frequency_cm-1": 341, "symmetry": "B1g", "allowed_in": "neither Raman nor infrared", "gruneisen_parameter": 1.85, "slope_cm-1_per_GPa": 7.2}], "bulk_modulus_GPa": 88, "percent_change_of_axes_for_1_percent_of_volume": {"a": 0.33, "c": 0.34}}, "measured": ["Measured on Al (Fm-3m): bulk modulus 72 GPa (298 K).", "Measured on Al (Fm-3m): bulk modulus 70 GPa (approximate)."], "ground_state": {"method": "r²SCAN", "program": "dft", "energy_above_hull_meV_per_atom": 39, "magnetic_order": "none"}, "notes_on_the_results": {"notes": ["A separate calculation of its harmonic spectrum, by frozen waves, found no imaginary mode at its own wavevectors.", "The remaining notes are on the crystal's structure and ground state.", "Another structure of this formula, a measured one (COD 9012002) in space group Fm-3m, lies 38 meV per atom below the crystal."]}, "run_times": {"this_property": ["r²SCAN relaxation in a fixed cell, 7 runs (2 atoms, 7,406 k-points, 1 step): 7 to 12 s each on 4 vCPUs (AMD EPYC), summing to 65 s.", "r²SCAN DFPT Γ-point phonons with their ground state, 3 runs (2 atoms, 7,406 k-points): 15 to 24 s each on 16 vCPUs (AMD EPYC), summing to 55 s.", "Together these used 19 vCPU-minutes."]}}